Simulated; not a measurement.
{"formula": "Cu2NiO2", "space_group": "C2/c", "property": "band gap and magnetic moments under pressure", "method": {"name": "r²SCAN+U (U = 2.4 eV on Ni), from cells of slightly less and more volume with the shape and atoms relaxed, at 0 K", "program": "dft", "known_error": "In our tests of r²SCAN on nine mostly stiff crystals without moments, the gap's dE/d ln V was on average 1.0 eV from the measured one and its dE/dP 7 meV per GPa, though a soft crystal's error per GPa can be many times that, and those tests say nothing of a magnet's slopes."}, "notes": ["The remaining notes are on the crystal's structure and ground state.", "r²SCAN binds monovalent Cu in oxides too weakly against divalent Cu and the metal, by about 0.1 eV for each Cu atom in our test against measurement. So it makes Cu₂O unstable against CuO and Cu, though the real one is stable.", "In our tests on oxides of divalent Mn or Ni, the gap in r²SCAN with a U was mostly too narrow, by up to 1.8 eV.", "r²SCAN+U can choose the wrong magnetic order, or give one to a crystal that really has none."], "caution": "Some of these results are doubtful; see the notes after them.", "values": {"gap_slope_with_pressure_meV_per_GPa": 22.1, "gap_slope_with_log_volume_eV": -1.3, "least_direct_gap_slope_with_log_volume_eV": null, "log_moment_slope_with_log_volume": 0.12, "hydrostatic_bulk_modulus_GPa": 58.6}, "structure": {"cell": {"a": 7.526, "b": 8.29, "c": 5.3, "beta": 130.69}, "sites": [["Cu", "4a", 0, 0, 0], ["Cu", "4c", 0.25, 0.25, 0], ["Ni", "4e", 0, 0.4294, 0.25], ["O", "8f", 0.1989, 0.4183, 0.7332]], "relaxed_in": "r²SCAN+U (U = 2.4 eV on Ni)", "starting_structure": "a calculated one from the Alexandria database"}, "ground_state": {"method": "r²SCAN+U", "program": "dft", "energy_above_hull_meV_per_atom": 168, "band_gap_eV": 0.92, "magnetic_order": "antiferromagnetic"}, "notes_on_the_results": {"notes": ["With 2% less and more volume (steps of 0.02 in ln V), and the shape and atoms relaxed, in the same magnetic order, the pressure changes by +1.18 and −1.17 GPa, which is a bulk modulus of 58.6 GPa. Each 1% of volume changes a by 0.58%, b by 0.70% and c by 0.28%, and the angles too.", "The r²SCAN+U gap changes by +27 meV when squeezed and by −25 meV when stretched, so dE/d ln V is −1.30 eV and dE/dP is 22.1 meV per GPa.", "The least direct gap changes by −8 meV when squeezed and by −22 meV when stretched. Those make no single slope. The squeezed side alone gives a dE/d ln V of 0.40 eV and the stretched side −1.09, and neither counts as a result.", "The integral of the spin density's size, which is 0.40 μB per atom, changes by −0.25% when squeezed and by +0.23% when stretched, so d ln m/d ln V is 0.12.", "The remaining notes are on the crystal's structure and ground state.", "Another structure of this formula, one built by analogy with a form of Ag₂NiO₂, in space group R-3m, lies 8 meV per atom below the crystal."]}, "run_times": {"this_property": ["r²SCAN+U relaxation in a fixed cell, 7 runs (20 atoms, 150 k-points, spin-polarised): from 41 s (3 steps) to 72 s (4 steps) on 16 vCPUs (AMD EPYC), summing to 6.5 min.", "r²SCAN+U single point with band energies, 3 runs (20 atoms, 150 k-points, spin-polarised): from 27 s (bands at 51 k-points) to 29 s (bands at 64 k-points) on 16 vCPUs (AMD EPYC), summing to 84 s.", "Together these used 2.1 vCPU-hours."]}}